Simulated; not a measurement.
{"formula": "KMgH2F", "space_group": "P4/mmm", "property": "electric field gradients and quadrupole couplings", "method": {"name": "r²SCAN", "program": "dft", "known_error": "In our tests on 74 crystals, 83 quadrupole couplings of various elements lay typically 10% from the measured ones, and within 25% four times in five, though small ones can be far off."}, "notes": ["The gradients are for atoms at rest. Vzz is the tensor's principal value of largest size. A coupling is the size of eQVzz/h, for the isotope's tabulated quadrupole moment Q (Stone, IAEA, INDC(NDS)-0833, 2021).", "Our tests had no ²H.", "The remaining notes are on the crystal's structure and ground state.", "The gap in r²SCAN is typically 20 to 30% too narrow, by our tests."], "structure": {"cell": {"a": 3.961, "c": 4.038}, "sites": [["K", "1a", 0, 0, 0], ["Mg", "1d", 0.5, 0.5, 0.5], ["H", "2e", 0, 0.5, 0.5], ["F", "1c", 0.5, 0.5, 0]], "relaxed_in": "r²SCAN", "starting_structure": "a calculated one, made by putting other elements into a structure from the Materials Project or the Crystallography Open Database and relaxing it with the learned potential PET-OMat"}, "values": {"sites": {"K": {"Vzz_1e21_V_per_m2": 0.197, "asymmetry": 0.0, "isotope": "39K", "quadrupole_coupling_size_MHz": 0.288, "highest_NQR_line_MHz": 0.144}, "Mg": {"Vzz_1e21_V_per_m2": 0.063, "asymmetry": 0.0, "Vzz_axis": "along c (towards a neighbouring F)", "isotope": "25Mg", "quadrupole_coupling_size_MHz": 0.305, "highest_NQR_line_MHz": 0.091}, "H": {"Vzz_1e21_V_per_m2": 0.56, "asymmetry": 0.06, "isotope": "2H", "quadrupole_coupling_size_MHz": 0.039, "highest_NQR_line_MHz": 0.029}, "F": {"Vzz_1e21_V_per_m2": 4.62, "asymmetry": 0.0}}}, "ground_state": {"method": "r²SCAN", "program": "dft", "energy_above_hull_meV_per_atom": 19, "magnetic_order": "none"}, "run_times": {"this_property": ["r²SCAN single point with electric field gradients (5 atoms, 588 k-points): 5 s on 4 vCPUs (Intel Xeon)."]}}